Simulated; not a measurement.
{"fragment": "SiH3F", "formula": "SiH3F", "face": "Ti₅Si₃(0001)", "about": "Part of a network of reactions for the thermal atomic layer deposition of Ti5Si3 on itself. The slab was cut from the crystal at rev-vdW-DF2's lattice (a = 7.444, c = 5.105 Å), and is 7.7 Å thick, with its lowest 53% of atoms held and Si and Ti outermost. In rev-vdW-DF2 it had the lowest surface energy of 13 endings of 3 low-index faces that aren't polar, each in its smallest cell, at chemical potentials midway between those of the film's equilibria with its two neighbouring solids. It's a magnet in rev-vdW-DF2, with up to 0.3 μB on an atom, and the learned potentials that proposed its structures take no spin. In rev-vdW-DF2's tests of this slab with Cl, CO and an adatom, a finer k-mesh than the energies' moved an energy of adsorption by up to 0.005 eV (0.2%), and more held layers by 0.08 eV (3.8%), where the percentages are of those energies' mean size. The moments lie in the slab's held underside, and the calculated crystal has none. They vary by a few μB a cell with the method and the k-mesh, at little cost in energy. r²SCAN+rVV10 would make the clean slab a stronger magnet, and 10 meV an atom lower than without spin, but that state isn't used.", "method": "Plane-wave PAW DFT. rev-vdW-DF2 made the structures and vibrations, from starts that learned potentials proposed, and r²SCAN+rVV10, optB88-vdW and RPBE are single points on those structures. optB88-vdW is close kin to rev-vdW-DF2, so their agreement shows little, and RPBE has no dispersion, so it binds large fragments too weakly. A star marks what is adsorbed. Each fragment is alone in its cell on a clean face, where a film that grows is crowded and rough. Energies are electronic, with no zero-point energy unless they say so. The slab is Ti54Si36, with its lowest 48 atoms held, in a cell of 1.44 nm² by 25 Å, with a dipole correction. Its k-mesh is 2×2 shifted for structures and 3×3 shifted for energies, which are extrapolated from a Gaussian smearing of 0.2 eV. Each energy had a search for lower electronic states. rev-vdW-DF2's also tested for a magnet, and the other methods have spin only where it found one. Free molecules and solids were relaxed in rev-vdW-DF2 too, in cells and meshes of their own, and each method has one cutoff for them and the slab. Atoms count as bonded within 1.22 times the sum of their covalent radii plus 0.1 Å, and hollows of different stacking aren't told apart. Wavenumbers are with the slab held still, so by the reduced mass the stretch of a bond to one of its atoms is too low, by up to about half where that atom is much the lighter.", "search": "The learned potential PET-MAD relaxed 40 starts, which were made by bringing the free molecule down onto the face, and as that could put its centre on the slab, 24 more that were docked. It then tried 16 changes to the lowest. Another learned potential relaxed 96 more starts. DFT relaxed 3 of the proposed structures.", "known_errors": ["Against 9 binding energies of H, O and small molecules on Ru, Rh and Ir, derived from measurements, the mean absolute error was 0.33 eV (29% of the mean size) in rev-vdW-DF2, 0.49 (43%) in r²SCAN+rVV10, 0.33 (29%) in optB88-vdW and 0.29 (25%) in RPBE. In rev-vdW-DF2, all of them were too strong. RPBE's error is mostly that of NH₃ and two alkanes, which it binds too weakly or not at all. In rev-vdW-DF2, 7 differences between them of over 0.2 eV (0.61 on average) were 25% off, and 100% had the right sign. So rev-vdW-DF2 missed our pass mark (0.2 eV and 25%, with differences under 50% off and 85% right in sign). Trends between faces are barely tested. No measured case had a halogen, a precursor or a large ligand, or was on Mo or a compound.", "A random 75 early fragments were searched again, about three times as hard and from another seed. In rev-vdW-DF2 that found a state over 0.1 eV lower (3% of a mean formation energy) in 6 of them, by at most 0.8 eV. The larger ones among them had had about 50 to 65 starts on PET-MAD, where later ones have 112."], "first_starts_that_became_something_else_on_PET-MAD": {"SiH2F* + H*": 6, "SiH3* + F*": 5}, "adsorption_energy_eV": {"reaction": "SiH3F(g) → SiH3F*", "rev-vdW-DF2": -2.54, "r²SCAN+rVV10": -2.73, "optB88-vdW": -2.42, "RPBE": -1.8, "range": "0.93 eV, 39% of their mean size (0.31 eV without RPBE)", "signs": "agree"}, "formation_energy_eV": {"reaction": "HF(g) + SiH4(g) → SiH3F* + H2(g)", "rev-vdW-DF2": -3.64, "r²SCAN+rVV10": -3.88, "optB88-vdW": -3.58, "RPBE": -2.78, "range": "1.10 eV, 32% of their mean size (0.30 eV without RPBE)", "signs": "agree"}, "desorption": {"about": "Whole, by detailed balance with an ideal gas, assuming that every collision sticks with no barrier, on 15 sites a nm². It may react sooner. The adsorbate's atoms vibrate harmonically on a rigid slab, with imaginary modes and those under 50 cm⁻¹ raised to that, which understates the entropy of what is loosely bound.", "°C": [200, 300, 400], "rev-vdW-DF2_zero_point_change_on_adsorbing_eV": 0.01, "free_energy_of_adsorption_at_10_Pa_eV": {"rev-vdW-DF2": [-1.28, -1.02, -0.77], "r²SCAN+rVV10": [-1.47, -1.21, -0.95], "optB88-vdW": [-1.16, -0.9, -0.64], "RPBE": [-0.54, -0.28, -0.03]}, "log10_rate_constant_per_s": {"rev-vdW-DF2": [-9.6, -5.0, -1.8], "r²SCAN+rVV10": [-11.6, -6.6, -3.2], "optB88-vdW": [-8.3, -3.9, -0.8], "RPBE": [-1.7, 1.5, 3.8], "range": [9.9, 8.1, 7.0], "range_without_RPBE": [3.3, 2.7, 2.4]}}, "in_rev-vdW-DF2": {"bonded": "Si to 3 Ti; H to 1 Ti (×3)", "bonds_to_the_slab_Å": {"Si2–Ti(s)": [2.58, 2.58, 2.58], "H3–Ti(s)": [1.86], "H4–Ti(s)": [1.86], "H5–Ti(s)": [1.86]}, "own_bonds_Å": {"F1–Si2": 1.62, "Si2–H3": 1.64, "Si2–H4": 1.64, "Si2–H5": 1.64}, "bader_charge_e": "not given, as its basins were doubtful", "work_function_eV": {"clean": 4.54, "with_it": 5.01}, "d_band_centre_of_the_bonded_atoms_when_clean_eV": 0.95, "moment_of_the_cell_μB": {"clean": 2.07, "with_it": 2.48}, "largest_move_of_a_slab_atom_Å": 0.1, "wavenumbers_cm-1": "106 106 243 290 291 489 490 548 808 1328 1383 1384 1433 1436 1459", "poses_and_their_eV_above_it_on_the_structures_mesh": [["Si to 3 Ti; H to 1 Ti (×3)", 0.0], ["F to 1 Ti; Si to 3 Ti; H to 1 Ti (×2)", 0.19]], "structure_Å": "F1 0.00 0.00 3.33; Si2 0.00 0.00 1.70; H3 0.01 -1.64 1.71; H4 -1.42 0.81 1.71; H5 1.42 0.82 1.71; Ti(s) 0.01 -1.80 -0.14; Ti(s) -1.55 0.90 -0.14; Ti(s) 1.56 0.90 -0.14"}, "doubts": ["Some of these results are doubtful; see the notes after them."], "notes_on_the_results": {"doubts": ["It has no spin in r²SCAN+rVV10, which would make the slab a stronger magnet. Its energy includes rev-vdW-DF2's change with spin less the clean slab's, of -0.02 eV.", "It had the program's warning on its electronic state: unconfirmed state."]}, "run_times": ["a search for a fragment's poses with the learned potential PET-MAD (95 atoms): 642 s on 16 vCPUs (Intel Xeon).", "relaxations with a learned potential, and not DFT (95 atoms): 9 s on one shared H100.", "rev-vdW-DF2 relaxation of a slab, 4 runs (90 to 95 atoms): 360 to 3,241 s each on 16 vCPUs (AMD EPYC, Intel Xeon).", "rev-vdW-DF2 single point on a slab, with a search for lower electronic states, 5 runs (90 to 95 atoms): 38 to 9,352 s each on 16 vCPUs (AMD EPYC, Intel Xeon).", "r²SCAN+rVV10 single point on a slab, with a search for lower electronic states, 2 runs (90 to 95 atoms): 163 to 334 s each on 16 vCPUs (AMD EPYC, Intel Xeon).", "optB88-vdW single point on a slab, with a search for lower electronic states, 2 runs (90 to 95 atoms): 889 to 3,054 s each on 16 vCPUs (AMD EPYC, Intel Xeon).", "RPBE single point on a slab, with a search for lower electronic states, 2 runs (90 to 95 atoms): 942 to 1,175 s each on 16 vCPUs (AMD EPYC).", "rev-vdW-DF2 force constants of an adsorbate by finite differences in the DFT code (95 atoms): 1,554 s on 16 vCPUs (Intel Xeon)."]}